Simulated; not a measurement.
{"formula": "YMgGaS4", "space_group": "Imma", "property": "electronic permittivity and Born charges", "method": {"name": "HSE06 perturbation theory, with the ions held, on the structure from r²SCAN", "program": "dft", "known_error": "In our tests of HSE06 on 19 crystals without moments, the electronic permittivity was typically 2% from the measured one, and at worst 35% too low."}, "notes": ["The indices and the reflectance, at normal incidence, hold well below the gap and above the vibrations, and the polarisability is by Clausius and Mossotti's relation. A single permittivity is a mean over directions, and the single index and the reflectance follow from the mean electronic permittivity. The principal indices are listed lowest first, and the birefringence is their spread.", "Tensors have x along a and y in the plane of a and b, and a Born tensor is that of the atom at its site's listed position, with a row for each direction of the field. An element's sites are numbered in the structure's order.", "The structure's stability wasn't tested in HSE06."], "caution": "Some of these results are doubtful; see the notes after them.", "structure": {"cell": {"a": 7.557, "b": 7.541, "c": 10.639}, "sites": [["Y", "4c", 0.25, 0.25, 0.25], ["Mg", "4a", 0, 0, 0], ["Ga", "4e", 0, 0.25, 0.6199], ["S", "8h", 0, 0.0055, 0.7533], ["S", "8i", 0.2413, 0.25, 0.9958]], "relaxed_in": "r²SCAN", "starting_structure": "a calculated one from the Alexandria database"}, "values": {"electronic_permittivity": 5.61, "refractive_index": 2.37, "principal_refractive_indices": [2.362, 2.365, 2.379], "birefringence": 0.017, "reflectance_below_the_gap": 0.165, "electronic_polarisability_Å3_per_formula_unit": 21.9, "electronic_permittivity_tensor": [[5.66, 0, 0], [0, 5.58, 0], [0, 0, 5.6]], "born_charges_e": [{"site": "Y", "mean": 3.81, "tensor": [[3.84, 0, -0.37], [0, 3.76, 0], [-0.35, 0, 3.83]]}, {"site": "Mg", "mean": 2.35, "tensor": [[2.53, 0, 0], [0, 2.2, 0.02], [0, 0.01, 2.31]]}, {"site": "Ga", "mean": 3.27, "tensor": [[3.12, 0, 0], [0, 3.43, 0], [0, 0, 3.26]]}, {"site": "S1", "mean": -2.43, "tensor": [[-2.05, 0, 0], [0, -3.14, 0.8], [0, 0.94, -2.11]]}, {"site": "S2", "mean": -2.28, "tensor": [[-2.69, 0, 0.89], [0, -1.56, 0], [0.74, 0, -2.59]]}]}, "ground_state": {"method": "r²SCAN", "program": "dft", "energy_above_hull_meV_per_atom": 70, "magnetic_order": "none"}, "notes_on_the_results": {"notes": ["Where the gap without exact exchange is narrow or closed, as it is here, HSE06's electronic permittivity can be far off.", "The remaining notes are on the crystal's structure and ground state.", "At its size, the gap in r²SCAN is typically 20 to 40% too narrow, by our tests, and can be under half the real one."]}, "run_times": {"this_property": ["HSE06 single point (14 atoms, 3×3×3 k-mesh): 19 s on 16 vCPUs (Intel Xeon).", "HSE06 DFPT permittivity and Born charges with their ground state (14 atoms, 3×3×3 k-mesh, 6×6×6 k-mesh for the field's response in a reduced basis, 288-point k-mesh for the sum of the electric susceptibility, 2×2×2 k-mesh for the exact exchange in that response): 33 min on 32 vCPUs (Intel Xeon).", "Together these used 17 vCPU-hours."]}}